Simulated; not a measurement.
{"formula": "LiCa4Ag3", "space_group": "Pmm2", "property": "plasma frequency and Fermi velocity", "method": {"name": "r²SCAN", "program": "The DFT code and BoltzTraP2 26.3.1", "known_error": "In our tests on 28 metals, its plasma frequencies missed the measured ones by 13% in the median and were mostly too high, most of all in the magnets Fe and FeSn, at 1.7 and 2.6 times the measured."}, "notes": ["BoltzTraP2 interpolated the bands from 2784 irreducible k-points. The sums over the Fermi surface are at 300 K, without spin–orbit coupling. The plasma frequency is Drude's, unscreened. All electrons are taken to have one mean free path λ, which isn't calculated. Correlations that make electrons heavier are left out."], "structure": {"cell": {"a": 4.205, "b": 4.572, "c": 11.51}, "sites": [["Li", "1a", 0, 0, 0], ["Ca", "1a", 0, 0, 0.3057], ["Ca", "1b", 0, 0.5, 0.5807], ["Ca", "1c", 0.5, 0, 0.7876], ["Ca", "1d", 0.5, 0.5, 0.0866], ["Ag", "1b", 0, 0.5, 0.8699], ["Ag", "1c", 0.5, 0, 0.5137], ["Ag", "1d", 0.5, 0.5, 0.3671]], "relaxed_in": "r²SCAN", "starting_structure": "a calculated one from the Alexandria database"}, "values": {"plasma_frequency_eV": 4.17, "rms_fermi_velocity_1e5_m_per_s": 5.59, "resistivity_times_mean_free_path_1e-16_ohm_m2": 17.1, "lowest_plasma_frequency_eV": 3.84, "highest_plasma_frequency_eV": 4.73, "resistivity_times_mean_free_path_along_best_axis_1e-16_ohm_m2": 13.8, "resistivity_times_mean_free_path_along_worst_axis_1e-16_ohm_m2": 19.6}, "ground_state": {"method": "r²SCAN", "program": "dft", "energy_above_hull_meV_per_atom": 21, "magnetic_order": "none"}, "notes_on_the_results": {"notes": ["The plasma frequency is 4.73 eV along b, 3.88 along a and 3.84 along c, with a root mean square of 4.17. On their own k-mesh, these sums have 0.59 states per eV and atom at the Fermi level.", "The resistivity times λ is 13.8 × 10⁻¹⁶ Ω m² along b, 19.0 along a and 19.6 along c, with a harmonic mean of 17.1."]}, "run_times": {"this_property": ["r²SCAN single point with band energies (8 atoms, 210 k-points, bands at 72 k-points): 40 s on 4 vCPUs (Intel Xeon).", "r²SCAN single point with band energies, 9 runs (8 atoms, 210 k-points): from 14 s (bands at 168 k-points) to 74 s (bands at 1,100 k-points) on 16 vCPUs, summing to 6.3 min.", "BoltzTraP2, band interpolation and Boltzmann transport, 5 runs (8 atoms): from 6 s (6 bands, 72 irreducible k-points) to 41 s (8 bands, 2,784 irreducible k-points) on 4 vCPUs (Intel Xeon), summing to 72 s.", "Together these used 1.8 vCPU-hours."]}}